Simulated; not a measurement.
{"formula": "Pt9Zn2In", "space_group": "P4/mmm", "property": "optical response and colour of a metal", "method": {"name": "r²SCAN", "program": "dft", "known_error": "In our tests on 21 metals, its reflectance near 633 nm missed the measured one by 4 percentage points in the median, but by 19 to 28 in copper, TiN and AuAl₂, and in an earlier test by 38 in VN."}, "notes": ["The spectrum is that of independent particles, without local fields or spin–orbit coupling. The free electrons' damping isn't calculated, but taken as 0.1 eV. The transitions between bands are smeared by 0.1 eV, and their lifetimes, which would smooth peaks and dips, are left out.", "A reflectance is a flat surface's at normal incidence, and the colour is that of its mirror reflection in daylight. They and ε are means over polarisations. The film is free-standing and has that mean ε, and the sunlight is AM1.5G. The sphere is far smaller than the wavelength, and a value for a range is a mean over photon energy. The dip is the lowest clear local minimum from 390 to 750 nm, and its place is only rough.", "The lowest plasmon is taken as the first energy at which ε₁ rises through zero with an ε₂ under 2, or under 5 if that zero is sharp. The strongest peak of energy loss can lie far higher. Over 8 eV ε₁ often grazes zero, so the plasmon can be many eV wide, and another zero could have counted. Its energy hasn't been tested against measurement."], "structure": {"cell": {"a": 3.936, "c": 11.809}, "sites": [["Pt", "1a", 0, 0, 0], ["Pt", "2e", 0, 0.5, 0.5], ["Pt", "2g", 0, 0, 0.3374], ["Pt", "4i", 0, 0.5, 0.1753], ["Zn", "2h", 0.5, 0.5, 0.3375], ["In", "1c", 0.5, 0.5, 0]], "relaxed_in": "r²SCAN", "starting_structure": "a calculated one from the Alexandria database"}, "values": {"unscreened_plasma_energy_of_free_electrons_eV": 5.41, "least_unscreened_plasma_energy_over_polarisations_eV": 4.86, "polarisation_of_plasmon_and_onset": "across c", "lowest_plasmon_eV": 23.58, "interband_onset_eV": null, "reflectance_percent": {"450 nm": 61, "550 nm": 71, "633 nm": 61, "650 nm": 59}, "permittivity_at_633_nm": {"ε1": 3.0, "ε2": 35}, "dip_in_reflectance": {"wavelength_nm": 690, "reflectance_percent": 58}, "interband_ε2": {"0.5 eV": 38, "0.75 eV": 30, "1 eV": 33, "1.25 eV": 30, "1.5 eV": 29, "2 eV": 37, "3 eV": 14, "5 eV": 5.1}, "colour_CIELAB": {"L*": 86, "a*": -7, "b*": 6, "C*": 9}, "sunlight_absorbed_by_an_opaque_piece_percent": 34, "daylight_through_a_10_nm_film_percent": 13, "width_of_hyperbolic_range_eV": 0.0, "absorption_of_a_small_sphere_in_water_um2_per_um3": {"400 to 700 nm": 13, "700 to 1350 nm": 4.6}, "mean_interband_ε2_from_800_to_2500_nm": 31}, "ground_state": {"method": "r²SCAN", "program": "dft", "energy_above_hull_meV_per_atom": 6, "magnetic_order": "none"}, "notes_on_the_results": {"notes": ["The free electrons' plasma energy is 5.41 eV (5.7 across c and 4.9 along c). The plasmon is given for light polarised across c, where the crystal conducts best. That polarisation's ε₁ first rises through zero at 1.74 eV, but with an ε₂ of 27 that is too damped to count as a plasmon. The lowest zero that is sharp, or has little loss, is the plasmon at 23.58 eV.", "Up to 8 eV, the mean ε₂ of the transitions between bands has local peaks of 38 at 2.0 eV and 6.9 at 5.4 eV. For light polarised across c, the ε₂ of the transitions between bands is already over 1 at 0.3 eV, the lowest energy that is looked at, so no onset is given. A clear window, in which it stays under 1 just above the plasmon, is looked for only where the plasmon lies under 5 eV.", "Between 0.5 and 5 eV, a small sphere of it in water absorbs with its most prominent peak at 4.80 eV, where its cross-section for each volume is 85 μm² per μm³ and ε is −1.5 + 5.3i. The sphere's plasmon needs ε₁ near −3.5 and a small ε₂.", "From 5.25 eV to 5.32 eV, ε₁ is negative for one polarisation and positive for another. But to count as hyperbolic it has to be larger in size than ε₂ in both, and no such range is 0.05 eV wide. Within that stretch it comes nearest at 5.29 eV, where ε is 0.14 + 6.8i across c and −0.17 + 6.9i along c."]}, "run_times": {"this_property": ["r²SCAN single point with independent-particle optics (12 atoms, 324 k-points, 162-point k-mesh for the optics, 203 bands, k·p interpolation between the k-points): 2.5 min on 4 vCPUs (AMD EPYC)."]}}